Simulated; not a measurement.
{"formula": "MgZn2Te3", "space_group": "Cc", "property": "spontaneous polarisation and its reversal", "method": {"name": "r²SCAN+rVV10, by the Berry phase along a path from a relaxed non-polar structure, at 0 K", "program": "The DFT code, with our own scripts for that structure, the path, the branch and the barrier", "known_error": "The error of these figures isn't known, since our tests against measurement counted no such run."}, "notes": ["Of six far references that were found, DFT was given only the two that a learned potential, PET-OMat, chose after relaxing each itself. No value here is the potential's.", "References were sought only in the crystal's primitive cell. An antipolar order that needs a larger cell wasn't tried, and could lie far lower, even below the crystal.", "The search can miss a real ferroelectric, as in our tests it did NaNO₂, which reverses by turning its groups.", "The values leave out spin–orbit coupling.", "The remaining notes are on the crystal's structure and ground state.", "The gap in r²SCAN+rVV10 is typically 20 to 30% too narrow, by our tests.", "With spin–orbit coupling a gap in r²SCAN+rVV10 is usually too narrow, so it needn't be nearer the real one than the gap without."], "caution": "Some of these results are doubtful; see the notes after them.", "structure": {"cell": {"a": 7.594, "b": 13.187, "c": 7.57, "beta": 109.24}, "sites": [["Mg", "4a", 0, 0.0854, 0], ["Zn", "4a", 0.0005, 0.2537, 0.4993], ["Zn", "4a", 0.0011, 0.417, -0.0005], ["Te", "4a", 0.3681, 0.4094, 0.1139], ["Te", "4a", 0.3702, 0.2424, 0.6284], ["Te", "4a", 0.3875, 0.082, 0.1295]], "relaxed_in": "r²SCAN+rVV10", "starting_structure": "a calculated one from the Alexandria database"}, "values": {"spontaneous_polarisation_μC_per_cm2": null, "switching_barrier_upper_bound_meV_per_atom": null, "polar_well_depth_upper_bound_meV_per_atom": null, "ideal_switching_field_upper_bound_MV_per_cm": null}, "ground_state": {"method": "r²SCAN+rVV10", "program": "dft", "energy_above_hull_meV_per_atom": 15, "magnetic_order": "none"}, "notes_on_the_results": {"notes": ["This run failed a check, so its figures are only in these notes, as calculated, and aren't given as values. The route that was found is so long and so high that it says little of the crystal's own polarisation.", "The polarisation came out as 58.9 μC/cm², along [−1 0 −1]. The polarisation is the change from the reference, a non-polar structure halfway to the reversed crystal, on the one branch that the Berry phase follows over 11 points of a path from there to the crystal, which are interpolated and not relaxed. It is the charge that this route carries, and one that moves other atoms, or turns whole molecules, can give another size or the opposite sign.", "Relaxed with its symmetry held, the reference has space group P-1, and came out 84.8 meV per atom above the crystal.", "With its own axes and origin, it has a = 7.607 Å, b = 7.607 Å, c = 8.369 Å, alpha = 63.07°, beta = 62.98° and gamma = 60.02°, with Mg at 2i (0.0509, 0.3798, 0.3483), Zn at 2i (0.2934, 0.9576, 0.6243), Zn at 2i (0.377, 0.7076, 0.3747), Te at 2i (0.0846, 0.7675, 0.2468), Te at 2i (0.2638, 0.5799, 0.7633) and Te at 2i (0.4397, 0.0677, 0.2378).", "From the reference to the crystal, the crystal's sites move along the polarisation by Mg +1.09, Zn1 +1.09, Zn2 +1.09, Te1 +0.05, Te2 −0.03 and Te3 −0.02 Å, measured from the mean of the Te atoms. The largest shift in any direction is 2.05 Å, of Zn.", "Barrier to reversal: at most 403 meV per atom, at 40% of the way from the crystal to the reference. The points between the two are interpolated and not relaxed, so the hump may be far smaller or absent on a better path, and another route could be easier. Without the hump, the barrier would be the reference's own height.", "Ideal switching field: at most 128 MV/cm, from the path's steepest slope of the energy against the polarisation, with the whole crystal turning over at once. Real crystals switch at far lower fields, by moving the walls between domains, if they don't break down first.", "The path has a gap at every point that was calculated, and the reference's is 1.63 eV.", "Another reference, in space group C2/c, lies 315 meV per atom above the crystal. Its unrelaxed path's barrier is 628 meV per atom. By that route the polarisation would be 47.9 μC/cm² along [−0.33 0 −1], since other atoms end in other places, and so more or less charge is carried across the crystal.", "The search found only far references, which take a large shear, or a shift of over 1.2 Å for some atom or 0.56 Å as a root mean square. A real crystal may well not switch by so long a route.", "A path with a barrier of over 300 meV per atom doesn't show that a field could reverse the crystal."]}, "run_times": {"this_property": ["The learned potential PET-OMat, screening of polarisation-switching paths (12 atoms, 6 paths): 23 s on 4 vCPUs (Intel Xeon).", "r²SCAN+rVV10 relaxation, 5 runs (12 atoms): from 8 s (3×3×3 k-mesh, 2 steps) to 28 s (3×3×3 k-mesh, 21 steps) on 16 vCPUs (AMD EPYC), summing to 87 s.", "r²SCAN+rVV10 single point (12 atoms, 120 k-points): 9 s on 16 vCPUs (AMD EPYC).", "r²SCAN+rVV10 single point with band energies, 3 runs (12 atoms): from 11 s (80 k-points, bands at 5 k-points) to 18 s (3×3×3 k-mesh, bands at 130 k-points) on 16 vCPUs (AMD EPYC), summing to 45 s.", "r²SCAN+rVV10 single point with band energies (12 atoms, 3×3×3 k-mesh, bands at 7 k-points): 14 s on 4 vCPUs (AMD EPYC).", "r²SCAN+rVV10 single point with Berry-phase polarisation, 21 runs (12 atoms): from 60 s to 1.8 min (both of those: 5×5×5 k-mesh) on 16 vCPUs (AMD EPYC), summing to 30 min.", "Together these used 8.7 vCPU-hours."]}}